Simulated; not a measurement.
{"formula": "PuTi2O6", "space_group": "C2/m", "property": "refractive index and optical absorption", "method": {"name": "r²SCAN by independent particles, moved to HSE06's gap, without excitons, local fields, phonons or spin–orbit coupling", "program": "dft", "known_error": "We have no test on magnets, and in our tests on 54 other crystals with direct gaps over 1.2 eV, it missed the refractive index measured below the gap by 3% on average."}, "notes": ["Spin–orbit coupling, which is left out, splits a partly filled f shell, and may change the gap and this spectrum markedly.", "The onsets share the error of HSE06's gap. We have no test on such magnets, and in our tests on four magnetic dioxides of actinides HSE06 missed the measured gap by 0.3 eV on average.", "The remaining notes are on the crystal's structure and ground state.", "A partly filled 5f shell has several states in r²SCAN, and a calculation can end in one that is up to 0.1 eV per atom above the lowest, with another gap and another ranking of the magnetic orders.", "r²SCAN puts the filled 5f levels of plutonium too high and the empty ones too low, so the real gap may be much wider than r²SCAN's, as it was by 1.5 to 2 eV in our tests of three dioxides.", "r²SCAN can choose the wrong magnetic order, or give one to a crystal that really has none."], "caution": "Some of these results are doubtful; see the notes after them.", "values": {"refractive_index_at_long_wavelengths": 2.2, "electronic_permittivity": 4.83, "refractive_index_at_589_nm": 2.27, "refractive_index_at_589_nm_by_polarisation": {"at 14° from a": 2.25, "at 43° from c": 2.26, "along b": 2.29}, "birefringence_at_long_wavelengths": 0.034, "birefringence_at_589_nm": 0.034, "abbe_number": 23, "onset_of_direct_absorption_at_1_per_μm_eV": 3.31, "onset_above_band_gap_eV": 0.27, "onset_of_direct_absorption_at_10_per_μm_eV": 4.88, "direct_absorption_at_589_nm_per_μm": 0, "efficiency_of_an_ideal_solar_cell_0.5_μm_thick_by_direct_absorption_percent": 2.0}, "structure": {"cell": {"a": 9.836, "b": 3.751, "c": 6.91, "beta": 119.43}, "sites": [["Pu", "2a", 0, 0, 0], ["Ti", "4i", 0.1775, 0, 0.6121], ["O", "4i", 0.0235, 0, 0.6926], ["O", "4i", 0.2765, 0, 0.4], ["O", "4i", 0.3509, 0, 0.8987]], "relaxed_in": "r²SCAN", "starting_structure": "a calculated one from the Open Quantum Materials Database"}, "ground_state": {"method": "r²SCAN", "program": "dft", "energy_above_hull_meV_per_atom": 0, "magnetic_order": "ferromagnetic"}, "notes_on_the_results": {"notes": ["Every transition is moved up by 1.95 eV, which makes the least direct gap 3.25 eV, as in HSE06. The band gap in HSE06 is 3.04 eV, and without phonons nothing is absorbed between the two.", "The transition across r²SCAN's least direct gap, at Γ, is forbidden or nearly so: its Kane energy 2|p|²/m is under 0.01 eV. No transition at that point up to 3.0 eV higher has a mean Kane energy of 1 eV.", "Some polarisation reaches 1 per μm at 3.28 eV, and at 3.38 eV all of them do, a spread of 0.11 eV. The first polarisation lies at 8° from c and the last along b, 90° apart.", "Up to 10 eV, the mean ε₂, smoothed by 0.1 eV, has peaks of 0.86 at 3.6 eV, 0.70 at 4.0 eV and 6.9 at 7.3 eV.", "Sunlight (AM1.5G) offers 1.6 mA/cm² above the band gap of 3.04 eV, of which a film 500 nm thick on a mirror, with no reflection at its front, absorbs 0.8 by direct transitions. With only the radiative loss of a perfect absorber with that gap, a film's efficiency would be 2.0%. That is as uncertain as the absorption near the edge.", "The shift exceeds the gap that it corrects, so the strength of the absorption near the edge is uncertain. Where that absorption is strong, the index is uncertain too, even at long wavelengths. In a magnet one shift for all transitions is crude, and those within an ion's own shell, which colour many such crystals, are missing. With Pu, spin–orbit coupling could lower the edge by anything from almost nothing to about 1.2 eV, and no value from this spectrum is corrected for that. If p, d or f levels of Pu form a band edge, spin–orbit coupling mixes them, which can brighten a weak or forbidden transition, though not one that parity forbids, and can shrink the spread between polarisations. r²SCAN misplaces the f levels of Pu, so the transitions from or to them are unreliable.", "The remaining notes are on the crystal's structure and ground state.", "Learned potentials relaxed some other structures of this formula and put them higher, and DFT didn't calculate them, so one may still be lower.", "The ground state's moments on plutonium are the spins alone, without the orbital moments that spin–orbit coupling brings. The real moments on plutonium, and their order, may be quite different, or they may vanish."]}, "run_times": {"this_property": ["HSE06 single point with band energies, 2 runs (9 atoms, 81 k-points, spin-polarised): 3.5 min (bands at 9 k-points) and 4.3 min (bands at 8 k-points) on 16 vCPUs (Intel Xeon).", "PBEsol+U single point, 2 runs (9 atoms, 30 k-points, spin-polarised): 11 to 13 s each on 4 vCPUs (Intel Xeon).", "PBEsol+U search for the lowest filling of the orbitals (9 atoms, 30 k-points, spin-polarised, light settings): 40 s on 4 vCPUs (Intel Xeon).", "r²SCAN single point with independent-particle optics, 2 runs (9 atoms, 400 k-points, spin-polarised): 42 s (1 k-point for the optics, 34 empty bands) and 4.5 min (48 empty bands, k·p interpolation between the k-points) on 16 vCPUs (Intel Xeon).", "Together these used 3.5 vCPU-hours."]}}